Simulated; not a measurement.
{"formula": "Cs6CdF8", "space_group": "R-3", "property": "electric field gradients and quadrupole couplings", "method": {"name": "r²SCAN", "program": "dft", "known_error": "In our tests on 74 crystals, 83 quadrupole couplings of various elements lay typically 10% from the measured ones, and within 25% four times in five, though small ones can be far off."}, "notes": ["The gradients are for atoms at rest. Vzz is the tensor's principal value of largest size. A coupling is the size of eQVzz/h, for the isotope's tabulated quadrupole moment Q (Stone, IAEA, INDC(NDS)-0833, 2021). A site's number counts its element's sites in the structure's order.", "The remaining notes are on the crystal's structure and ground state.", "The gap of a halide in r²SCAN is typically 25 to 35% too narrow, by our tests."], "structure": {"cell": {"a": 8.474, "c": 17.424}, "sites": [["Cs", "18f", 0.0226, 0.4053, 0.913], ["Cd", "3a", 0, 0, 0], ["F", "6c", 0, 0, 0.343], ["F", "18f", 0.0106, 0.2259, 0.0735]], "relaxed_in": "r²SCAN", "starting_structure": "a calculated one from the Alexandria database"}, "values": {"sites": {"Cs": {"Vzz_1e21_V_per_m2": 3.58, "asymmetry": 0.41, "Vzz_axis": "at 75° to its shortest bond (to F)", "isotope": "133Cs", "quadrupole_coupling_size_MHz": 0.297, "highest_NQR_line_MHz": 0.063}, "Cd": {"Vzz_1e21_V_per_m2": 0.34, "asymmetry": 0.0}, "F1": {"Vzz_1e21_V_per_m2": 0.36, "asymmetry": 0.0}, "F2": {"Vzz_1e21_V_per_m2": 4.93, "asymmetry": 0.18}}}, "ground_state": {"method": "r²SCAN", "program": "dft", "energy_above_hull_meV_per_atom": 49, "magnetic_order": "none"}, "run_times": {"this_property": ["r²SCAN single point with electric field gradients (15 atoms, 5×5×5 k-mesh): 22 s on 4 vCPUs (Intel Xeon)."]}}